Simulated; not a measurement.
{"conductor": "Mo (bcc)", "grain_boundary": "asymmetric 52.2° boundary (3 -4 0)/(2 -11 10) (Σ75)", "guest": "F", "series": ["F at the asymmetric 52.2° boundary (3 -4 0)/(2 -11 10) (Σ75) of Mo (bcc)", "2.69 guests per nm² at the asymmetric 52.2° boundary (3 -4 0)/(2 -11 10) (Σ75) of Mo (bcc)"], "method_of_the_energies": "Plane-wave PAW DFT in our DFT code, at 0 K, without vibrations or spin–orbit coupling. The periodic cell has 300 atoms, and two boundaries about 16 Å apart, which an inversion makes alike. r²SCAN relaxed its atoms (to 0.015 eV/Å, on a coarser mesh, and without the program's test for saddles) and its third vector. The energies are single points on a mesh of 14 k-points in the whole zone, in a single layer along the normal, with a Gaussian smearing of 0.15 eV extrapolated to none, and with the search for lower electronic states on. Those in PBEsol and RPBE are on r²SCAN's structures, scaled evenly to each method's own bulk volume. The plane waves fade out smoothly around 570 eV in r²SCAN, 510 eV in PBEsol and 510 eV in RPBE. The segregation energy is the mean cost of moving a guest to the boundary from the perfect crystal, so a negative one favours the boundary. In the perfect crystal the guest has the lowest of 3 forms that r²SCAN relaxed, in holes that a learned potential proposed or in an atom's place. That cell is fixed, and has 144 sites and 64 k-points. Any of the host's atoms that are gained or lost count at the bulk's energy. The clean boundary has the same cutoffs and k-points.", "method_of_the_resistance": "Landauer transmission at zero bias between two semi-infinite perfect crystals, from plane-wave PAW DFT in our DFT code, in r²SCAN, PBEsol and LAK (the meta-GGA of Lebeda, Aschebrock and Kümmel), all on one structure. The junction's potential comes from a slab of 439 atoms, with about 15 Å or more of each crystal, k-points that span 38 Å or more, a Gaussian smearing of 0.1 eV and no search for lower electronic states. Each crystal's potential comes from a bulk run of its own. The plane waves fade out smoothly around 570 eV in r²SCAN, 510 eV in PBEsol and 570 eV in LAK. The conductance per area, G, is averaged over the electrons' energies at 300 K, with the atoms at rest, and is summed over 32 inequivalent k-points in r²SCAN, on a fixed mesh of 10×6. With G₁ and G₂ the perfect crystals' ballistic conductances, the specific resistance is 1/G − (1/G₁ + 1/G₂)/2, a formula that takes the arriving electrons' directions to be randomised. 1 fΩ m² is 10⁻¹⁵ Ω m². The junction is one boundary of the periodic cell, cut midway to the next on each side, and not relaxed again. The program's second, refined self-consistent run was left out.", "structure_found_by": "The clean boundary is the lowest that r²SCAN relaxed after a search on learned potentials. Each of its repeats was given 4 guests. 2 independent searches, and one more from their best, made 1,978 trials on the learned PET-MAD-XS, many with annealing, that varied the guests' places and the host's atoms. The learned PET-MAD ranked the best, and another learned potential annealed the lowest again. r²SCAN relaxed 8 candidates, and this is the lowest that ended soundly, as the relaxation's mesh ranked them. No larger repeat was tried, and the search kept the boundary to a layer about 10 Å thick. The host could rebuild, so the added resistance includes any change of the host's own form, and the segregation energy any gain that the clean boundary's search had missed.", "tests": "For three lone O and C atoms at such boundaries in Ru and Cu, finer meshes at the boundary changed the segregation energy by at most 0.025 eV (2.5%). A finer sum over k-points, with 15 Å of each crystal in place of 11, changed the added resistance by at most 3% of itself. Thicker grains weren't tested with a guest. Without one, grains about 1.7 times as thick changed the resistance by 7% in MoSi2, by 4% in Cu and by under 2% in seven other conductors. On 15 ordered grain boundaries in 11 conductors, 25 Å of each crystal in the slab changed the resistance by at most 0.5%. As a second code, SIESTA with TBtrans repeated 21 of our smaller general boundaries and faults in PBEsol, on the same structures and by the same formula. Of those, 9 had guests, and all were drawn at random. Our DFT code's whole resistance differed from SIESTA's by a median 0.9%, and by at most 19%.", "lab_check": "We found no usable measurement of what a known amount of an impurity adds to a boundary's resistance. On elemental metals' clean boundaries this method missed its lab check, as in earlier studies, since real polycrystals resisted up to several times as much. These energies haven't been compared with measurements.", "geometry": {"chosen": "At random, from the boundaries with unlike planes on the two sides that fit a small periodic cell, are turned by over 15° and lie over 10° from a symmetric one, leaving out those near Σ3 to Σ11. It stands for a general boundary, but isn't a draw from a real film's.", "lower grain": {"plane": "(3 -4 0)", "along_x": "[0 0 -1]"}, "upper grain": {"plane": "(2 -11 10)", "along_x": "[-1 -2 -2]"}, "disorientation_deg": 52.2, "that_smallest_equivalent_rotation's_axis_from_the_boundary's_normal_deg": 90, "sigma": 75, "largest_strain_of_either_grain_in_the_plane_percent": 0.0, "r²SCAN_lattice_constants_A": [3.151, 3.151, 3.151]}, "doubts": ["Some of these results are doubtful; see the notes after them."], "guests_per_nm2": 2.69, "segregation_energy_eV": {"r²SCAN": -3.48, "PBEsol": -3.32, "RPBE": -3.21}, "resistance": {"r²SCAN": {"specific_resistance_fOhm_m2": 1.09, "conductance_per_fOhm_m2": 0.516, "perfect_crystal's_ballistic_conductance_per_fOhm_m2": {"lower grain": 1.19, "upper grain": 1.17}, "percent_of_channels_reflected": {"lower grain": 56.5, "upper grain": 55.8}, "percent_that_must_reflect_for_want_of_a_channel_at_the_same_wavevector_of_this_cell": {"lower grain": 6.0, "upper grain": 4.0}, "change_in_the_resistance_on_every_other_k_point_percent": -0.4}, "PBEsol": {"specific_resistance_fOhm_m2": 1.04, "conductance_per_fOhm_m2": 0.537, "perfect_crystal's_ballistic_conductance_per_fOhm_m2": {"lower grain": 1.22, "upper grain": 1.21}, "percent_of_channels_reflected": {"lower grain": 56.2, "upper grain": 55.5}, "percent_that_must_reflect_for_want_of_a_channel_at_the_same_wavevector_of_this_cell": {"lower grain": 5.0, "upper grain": 4.0}, "change_in_the_resistance_on_every_other_k_point_percent": -0.5}, "LAK": {"specific_resistance_fOhm_m2": 1.16, "conductance_per_fOhm_m2": 0.4912, "perfect_crystal's_ballistic_conductance_per_fOhm_m2": {"lower grain": 1.15, "upper grain": 1.13}, "percent_of_channels_reflected": {"lower grain": 57.1, "upper grain": 56.4}, "percent_that_must_reflect_for_want_of_a_channel_at_the_same_wavevector_of_this_cell": {"lower grain": 6.0, "upper grain": 4.0}, "change_in_the_resistance_on_every_other_k_point_percent": -0.2}}, "its_range_across_methods_as_percent_of_their_mean": 10.6, "resistivity_that_one_such_boundary_across_a_line_every_10_nm_would_add_uOhm_cm": {"r²SCAN": 10.9, "PBEsol": 10.4, "LAK": 11.6}, "the_clean_boundary": {"r²SCAN_energy_J_m2": 2.03, "specific_resistance_fOhm_m2": {"r²SCAN": 0.945, "PBEsol": 0.906, "LAK": 0.999}}, "added_resistance": {"fOhm_m2": {"r²SCAN": 0.144, "PBEsol": 0.134, "LAK": 0.157}, "as_percent_of_the_clean": {"r²SCAN": 15.3, "PBEsol": 14.7, "LAK": 15.7}, "agreement": "Every method has the resistance rise.", "fOhm_m2_on_every_other_k_point": {"r²SCAN": 0.143, "PBEsol": 0.128, "LAK": 0.157}}, "the_boundary": {"about": "In r²SCAN, against the perfect crystal with as many atoms. An atom is disturbed if its dozen or so nearest neighbours lie, as a root mean square, over 0.27 Å from their places on either side. Those counts, the distances and the holes are of the host's atoms alone. A guest's neighbours reach to 1.25 times its shortest bond to another element, allowing for the atoms' sizes.", "guests": [{"height_over_the_boundary's_plane_A": -0.7, "neighbours_A": [["Mo", 2.17], ["Mo", 2.18], ["Mo", 2.22], ["F", 2.31], ["Mo", 2.41]], "Voronoi_volume_A3": 13.2, "Bader_charge_e": -0.78}, {"height_over_the_boundary's_plane_A": 0.7, "neighbours_A": [["Mo", 2.14], ["Mo", 2.21], ["Mo", 2.29]], "Voronoi_volume_A3": 13.3, "Bader_charge_e": -0.75}, {"height_over_the_boundary's_plane_A": -0.6, "neighbours_A": [["Mo", 2.12], ["Mo", 2.16], ["Mo", 2.22]], "Voronoi_volume_A3": 13.7, "Bader_charge_e": -0.77}, {"height_over_the_boundary's_plane_A": 0.9, "neighbours_A": [["Mo", 2.17], ["Mo", 2.2], ["Mo", 2.28], ["F", 2.31], ["F", 2.42], ["F", 2.54], ["Mo", 2.69]], "Voronoi_volume_A3": 11.9, "Bader_charge_e": -0.76}], "the_guest_in_the_bulk": {"sort": "in an atom's place", "neighbours_A": [["Mo", 2.16], ["Mo", 2.32], ["Mo", 2.32], ["Mo", 2.33], ["Mo", 2.34]], "Voronoi_volume_A3": 14.8, "Bader_charge_e": -0.79}, "host's_atoms_gained_by_each_repeat": -1, "with_the_guests": {"repeat's_area_A2": 148.9, "excess_volume_A3_per_A2": 0.45, "disturbed_atoms_per_nm2": 34.9, "thickness_of_their_layer_A": 6.2, "change_in_pairs_within_3.8_A_per_nm2": {"Mo–Mo": -13.4}, "shortest_distances_A": {"Mo–Mo": {"here": 2.45, "in_the_bulk": 2.73}}, "roomiest_hole's_distance_to_its_atoms_A": {"here": 2.82, "in_the_bulk": 1.76}}, "clean": {"repeat's_area_A2": 148.9, "excess_volume_A3_per_A2": 0.23, "disturbed_atoms_per_nm2": 31.6, "thickness_of_their_layer_A": 5.2, "change_in_pairs_within_3.8_A_per_nm2": {"Mo–Mo": -7.4}, "shortest_distances_A": {"Mo–Mo": {"here": 2.39, "in_the_bulk": 2.73}}, "roomiest_hole's_distance_to_its_atoms_A": {"here": 2.23, "in_the_bulk": 1.76}}}, "structure": {"repeat_in_the_plane_A": [[9.4523, 0.0, 0.0], [-3.1508, 15.7539, 0.0]], "lower_crystal": {"fills_the_heights_below_A": -0.158, "vectors_A": [[-3.1508, 0.0, 0.0], [0.0, -15.7539, 0.0], [1.5754, -2.2055, 0.3151]], "atoms_A": [["Mo", -1.575, 7.877, 0.0]]}, "atoms_between_A": [["Mo", 4.726, 7.877, -0.012], ["Mo", -1.575, 7.877, 0.0], ["Mo", 1.576, 7.877, 0.012], ["Mo", 6.335, 5.663, 0.307], ["Mo", 3.182, 5.667, 0.313], ["Mo", 0.036, 5.664, 0.319], ["Mo", 4.765, 3.462, 0.622], ["Mo", 7.918, 3.459, 0.627], ["Mo", 1.615, 3.464, 0.631], ["Mo", 6.315, 1.247, 0.935], ["Mo", 0.016, 1.245, 0.938], ["Mo", 3.171, 1.241, 0.939], ["Mo", 4.701, 14.806, 1.271], ["Mo", -1.596, 14.803, 1.274], ["Mo", 1.551, 14.807, 1.285], ["Mo", 6.254, 12.629, 1.581], ["Mo", 3.101, 12.629, 1.587], ["Mo", -0.046, 12.628, 1.596], ["Mo", -1.619, 10.416, 1.876], ["Mo", 4.684, 10.426, 1.879], ["Mo", 1.532, 10.421, 1.89], ["Mo", 6.291, 8.193, 2.18], ["Mo", 0.005, 8.18, 2.188], ["Mo", 3.148, 8.196, 2.2], ["Mo", 4.764, 5.985, 2.535], ["Mo", 7.917, 5.97, 2.541], ["Mo", 1.62, 5.975, 2.564], ["Mo", 6.369, 3.783, 2.803], ["Mo", 3.21, 3.784, 2.806], ["Mo", 0.073, 3.788, 2.822], ["Mo", 1.621, 1.549, 3.098], ["Mo", 4.771, 1.554, 3.115], ["Mo", 7.914, 1.543, 3.116], ["Mo", 6.247, 15.1, 3.51], ["Mo", 3.087, 15.1, 3.535], ["Mo", -0.048, 15.091, 3.538], ["Mo", 4.636, 12.963, 3.819], ["Mo", -1.666, 12.94, 3.82], ["Mo", 1.481, 12.972, 3.85], ["Mo", 6.205, 10.771, 4.056], ["Mo", 3.053, 10.766, 4.061], ["Mo", -0.098, 10.758, 4.065], ["Mo", -1.588, 8.502, 4.302], ["Mo", 4.733, 8.533, 4.335], ["Mo", 1.59, 8.499, 4.356], ["Mo", 6.4, 6.245, 4.676], ["Mo", 3.268, 6.247, 4.753], ["Mo", 0.097, 6.224, 4.862], ["Mo", 4.874, 4.079, 4.992], ["Mo", 8.029, 4.058, 5.05], ["Mo", 1.726, 4.081, 5.07], ["Mo", 3.289, 1.844, 5.177], ["Mo", 0.155, 1.855, 5.177], ["Mo", 6.424, 1.866, 5.198], ["Mo", -1.761, 15.373, 5.771], ["Mo", 4.501, 15.339, 5.876], ["Mo", 1.349, 15.37, 6.053], ["Mo", 6.094, 13.284, 6.127], ["Mo", 2.9, 13.222, 6.136], ["Mo", -0.237, 13.237, 6.194], ["Mo", 4.512, 11.066, 6.209], ["Mo", 1.368, 11.013, 6.222], ["Mo", -1.831, 11.002, 6.247], ["Mo", -0.117, 8.738, 6.339], ["Mo", 6.237, 8.744, 6.418], ["Mo", 3.089, 8.871, 6.459], ["F", 6.679, 6.654, 6.802], ["F", 3.525, 6.841, 6.872], ["Mo", 3.443, 4.072, 7.231], ["Mo", 8.236, 1.774, 7.251], ["Mo", 2.042, 1.851, 7.301], ["Mo", 6.694, 4.296, 7.319], ["Mo", 0.246, 3.999, 7.343], ["Mo", 5.216, 2.169, 7.369], ["Mo", 1.593, 6.128, 7.522], ["Mo", -0.837, 6.622, 7.887], ["F", 5.111, 8.136, 8.217], ["F", 5.249, 5.72, 8.355], ["Mo", 1.173, 8.852, 8.413], ["Mo", -1.517, 9.538, 8.487], ["Mo", 2.694, 11.051, 8.498], ["Mo", 5.261, 10.25, 8.526], ["Mo", 4.246, 13.216, 8.533], ["Mo", 0.005, 11.701, 8.556], ["Mo", 6.835, 12.431, 8.564], ["Mo", 1.536, 13.922, 8.648], ["Mo", -1.088, 14.699, 8.663], ["Mo", 5.735, 15.396, 8.822], ["Mo", 6.222, 0.283, 9.033], ["Mo", 3.535, 1.031, 9.297], ["Mo", 0.781, 1.904, 9.482], ["Mo", 7.633, 2.677, 9.506], ["Mo", 2.369, 4.068, 9.654], ["Mo", 5.017, 3.285, 9.683], ["Mo", -0.237, 4.868, 9.796], ["Mo", 6.662, 5.564, 9.988], ["Mo", 3.958, 6.213, 10.061], ["Mo", 1.446, 6.986, 10.202], ["Mo", -1.167, 7.759, 10.316], ["Mo", 5.694, 8.475, 10.403], ["Mo", 3.084, 9.245, 10.527], ["Mo", 0.492, 10.016, 10.663], ["Mo", -2.138, 10.736, 10.715], ["Mo", 4.689, 11.471, 10.759], ["Mo", 2.061, 12.225, 10.826], ["Mo", -0.587, 12.944, 10.88], ["Mo", 6.239, 13.679, 10.938], ["Mo", 3.604, 14.396, 11.051], ["Mo", 0.944, 15.09, 11.184], ["Mo", 1.448, 0.068, 11.324], ["Mo", 8.244, 0.805, 11.433], ["Mo", 5.622, 1.531, 11.555], ["Mo", 2.964, 2.265, 11.706], ["Mo", 0.338, 3.022, 11.813], ["Mo", 7.17, 3.76, 11.899], ["Mo", 4.525, 4.497, 11.985], ["Mo", 1.914, 5.207, 12.128], ["Mo", -0.678, 5.963, 12.256], ["Mo", 6.158, 6.703, 12.336], ["Mo", 3.547, 7.429, 12.433], ["Mo", 0.941, 8.181, 12.584], ["Mo", -1.678, 8.935, 12.681], ["Mo", 5.177, 9.662, 12.763], ["Mo", 2.571, 10.406, 12.865], ["Mo", -0.065, 11.161, 12.964], ["Mo", 6.752, 11.9, 13.042], ["Mo", 4.129, 12.62, 13.128], ["Mo", 1.493, 13.345, 13.229], ["Mo", -1.146, 14.084, 13.331], ["Mo", 5.666, 14.804, 13.433], ["Mo", 3.024, 15.525, 13.548], ["Mo", 3.546, 0.507, 13.663], ["Mo", 0.894, 1.236, 13.773], ["Mo", 7.716, 1.959, 13.89], ["Mo", 5.095, 2.699, 13.999], ["Mo", 2.469, 3.437, 14.103], ["Mo", -0.167, 4.169, 14.217], ["Mo", 6.66, 4.907, 14.314], ["Mo", 4.053, 5.65, 14.416], ["Mo", 1.446, 6.39, 14.532], ["Mo", -1.178, 7.129, 14.644], ["Mo", 5.658, 7.872, 14.741], ["Mo", 3.057, 8.616, 14.845], ["Mo", 0.44, 9.358, 14.957], ["Mo", 7.262, 10.097, 15.057], ["Mo", 4.642, 10.838, 15.155], ["Mo", 2.022, 11.573, 15.255], ["Mo", -0.612, 12.306, 15.361], ["Mo", 6.214, 13.038, 15.465], ["Mo", 3.58, 13.768, 15.564], ["Mo", 0.943, 14.493, 15.677], ["Mo", -1.694, 15.221, 15.784]], "upper_crystal": {"fills_the_heights_above_A": 15.837, "vectors_A": [[-9.4523, 0.0, 0.0], [3.1508, -15.7539, 0.0], [-2.6256, 0.7352, 0.105]], "atoms_A": [["Mo", 1.456, -0.532, 15.784]]}}, "notes_on_the_results": {"doubts": ["The host has changed its form, which the added resistance includes. With the guests taken out again, r²SCAN relaxes it to 2.63 eV a repeat above the clean form, where it has 0.947 fΩ m² against the clean form's 0.945.", "Fewer than two of the independent searches ended on a form that r²SCAN puts within 0.03 J/m² of this one, so a lower one may well exist."]}, "run_times": ["search for the boundary's low forms, on the learned potentials PET-MAD-XS and PET-MAD, 3 runs: 4,749 to 4,987 s each on 32 vCPUs (AMD EPYC, Intel Xeon).", "anneals by molecular dynamics, and relaxations with a learned potential, and not DFT (308 atoms): 792 s on one shared H100.", "r²SCAN relaxation of a form of the boundary, in our DFT code, 8 runs (300 to 308 atoms): 24 to 38 s each on one H200.", "r²SCAN single points of the grains' perfect crystals, in our DFT code, 2 runs (1 atoms): 6 to 13 s each on one H200.", "r²SCAN relaxation of the clean boundary, in our DFT code (294 atoms): 18 s on one H200.", "relaxations of the guest in the perfect crystal's holes, on the learned potential PET-MAD (145 atoms): 76 s on 32 vCPUs (AMD EPYC).", "r²SCAN relaxation of the guest in the perfect crystal, in our DFT code, 3 runs (144 to 145 atoms): 24 to 29 s each on one H200.", "r²SCAN single point of the perfect supercell, in our DFT code, 2 runs (144 atoms): 13 to 64 s each on one H200.", "r²SCAN single point of the guest in the perfect crystal, in our DFT code (144 atoms): 110 s on one H200.", "PBEsol relaxation of the bulk, in our DFT code (1 atoms): 7 s on 16 vCPUs (AMD EPYC).", "PBEsol single point of the guest in the perfect crystal, in our DFT code (144 atoms): 56 s on one H200.", "PBEsol single point of the perfect supercell, in our DFT code (144 atoms): 38 s on one H200.", "RPBE relaxation of the bulk, in our DFT code (1 atoms): 9 s on 16 vCPUs (AMD EPYC).", "RPBE single point of the guest in the perfect crystal, in our DFT code (144 atoms): 60 s on one H200.", "RPBE single point of the perfect supercell, in our DFT code (144 atoms): 38 s on one H200.", "r²SCAN single point of the bicrystal with its guests, in our DFT code (300 atoms): 187 s on one H200.", "PBEsol single point of the bicrystal with its guests, in our DFT code (300 atoms): 108 s on one H200.", "PBEsol single points of the grains' perfect crystals, in our DFT code (1 atoms): 12 s on one H200.", "RPBE single point of the bicrystal with its guests, in our DFT code (300 atoms): 106 s on one H200.", "RPBE single points of the grains' perfect crystals, in our DFT code (1 atoms): 12 s on one H200.", "r²SCAN single point of the bicrystal, in our DFT code (294 atoms): 183 s on one H200.", "PBEsol single point of the bicrystal, in our DFT code (294 atoms): 83 s on one H200.", "RPBE single point of the bicrystal, in our DFT code (294 atoms): 97 s on one H100.", "r²SCAN transmission in our DFT code, 3 runs (435 to 439 atoms): 533 to 544 s each on one H200.", "PBEsol transmission in our DFT code, 2 runs (436 to 439 atoms): 451 to 460 s each on one H200.", "LAK transmission in our DFT code, 2 runs (436 to 439 atoms): 588 to 591 s each on one H200.", "r²SCAN relaxation of the boundary with its guests taken out again, in our DFT code (292 atoms): 33 s on one H200."]}